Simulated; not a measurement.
{"formula": "Sr3LaAl8", "space_group": "R3m", "property": "optical response and colour of a metal", "method": {"name": "r²SCAN", "program": "dft", "known_error": "In our tests on 21 metals, its reflectance near 633 nm missed the measured one by 4 percentage points in the median, but by 19 to 28 in copper, TiN and AuAl₂, and in an earlier test by 38 in VN."}, "notes": ["The spectrum is that of independent particles, without local fields or spin–orbit coupling. The free electrons' damping isn't calculated, but taken as 0.1 eV. The transitions between bands are smeared by 0.1 eV, and their lifetimes, which would smooth peaks and dips, are left out.", "A reflectance is a flat surface's at normal incidence, and the colour is that of its mirror reflection in daylight. They and ε are means over polarisations. The film is free-standing and has that mean ε, and the sunlight is AM1.5G. The sphere is far smaller than the wavelength, and a value for a range is a mean over photon energy.", "r²SCAN misplaces the f levels of La, so the transitions from or to them are unreliable.", "The lowest plasmon is taken as the first energy at which ε₁ rises through zero with an ε₂ under 2, or under 5 if that zero is sharp. The strongest peak of energy loss can lie far higher. Over 8 eV ε₁ often grazes zero, so the plasmon can be many eV wide, and another zero could have counted. Its energy hasn't been tested against measurement."], "structure": {"cell": {"a": 5.82, "c": 28.409}, "sites": [["Sr", "3a", 0, 0, 0], ["Sr", "3a", 0, 0, 0.1245], ["Sr", "3a", 0, 0, 0.4992], ["La", "3a", 0, 0, 0.6242], ["Al", "3a", 0, 0, 0.3119], ["Al", "3a", 0, 0, 0.8119], ["Al", "9b", 0.166, 0.834, 0.8963], ["Al", "9b", 0.168, 0.832, 0.3944]], "relaxed_in": "r²SCAN", "starting_structure": "a calculated one from the Alexandria database"}, "values": {"unscreened_plasma_energy_of_free_electrons_eV": 4.04, "least_unscreened_plasma_energy_over_polarisations_eV": 3.76, "polarisation_of_plasmon_and_onset": "across c", "lowest_plasmon_eV": 12.68, "interband_onset_eV": null, "reflectance_percent": {"450 nm": 56, "550 nm": 58, "633 nm": 61, "650 nm": 62}, "permittivity_at_633_nm": {"ε1": -6.8, "ε2": 20}, "interband_ε2": {"0.5 eV": 103, "0.75 eV": 56, "1 eV": 28, "1.25 eV": 27, "1.5 eV": 27, "2 eV": 19, "3 eV": 13, "5 eV": 5.8}, "plasmonic_quality_−ε1/ε2_at_633_nm": 0.34, "colour_CIELAB": {"L*": 81, "a*": 0, "b*": 2, "C*": 2}, "sunlight_absorbed_by_an_opaque_piece_percent": 36, "daylight_through_a_10_nm_film_percent": 23, "width_of_hyperbolic_range_eV": 0.0, "absorption_of_a_small_sphere_in_water_um2_per_um3": {"400 to 700 nm": 17, "700 to 1350 nm": 5.0}, "mean_interband_ε2_from_800_to_2500_nm": 43}, "ground_state": {"method": "r²SCAN", "program": "dft", "energy_above_hull_meV_per_atom": 14, "magnetic_order": "none"}, "notes_on_the_results": {"notes": ["The free electrons' plasma energy is 4.04 eV (4.2 across c and 3.8 along c). The plasmon is given for light polarised across c, where the crystal conducts best. With the transitions between bands, the lowest plasmon lies at 12.68 eV, where that polarisation's ε₁ rises through zero and ε₂, with the free electrons' part, is 0.17.", "For light polarised across c, the ε₂ of the transitions between bands is already over 1 at 0.3 eV, the lowest energy that is looked at, so no onset is given. A clear window, in which it stays under 1 just above the plasmon, is looked for only where the plasmon lies under 5 eV.", "The absorption of a small sphere of it in water has no strong, clear peak between 0.5 and 5 eV, but rises to 77 μm² per μm³ by 5 eV. The sphere's plasmon needs ε₁ near −3.5 and a small ε₂."]}, "run_times": {"this_property": ["r²SCAN single point with independent-particle optics (12 atoms, 256 k-points, 105 empty bands): 28 min on 4 vCPUs (AMD EPYC)."]}}